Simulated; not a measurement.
{"formula": "Mg2CuGe2", "space_group": "C2/m", "property": "relaxed structure and formation energy", "method": {"name": "r²SCAN", "program": "dft", "known_error": "On alloys and other crystals with few anions or none in our tests, it missed measured formation enthalpies by 0.05 eV per atom and volumes by 1.5% on average. Its competing phases and elements may have used any of our builds. Put on one zero, their energies agreed within 0.13 meV per atom in nine of ten, but about one magnetic run in fifty ended in another state."}, "notes": ["A learned potential took the relaxation's first steps, and DFT finished it. No distortion of lower symmetry was looked for, except any that an order of spins or orbitals brings, so the crystal may be unstable against one.", "The hull is built from a list of measured and predicted phases of these elements, in the same method. Most of those were relaxed by a learned potential and then loosely by DFT, which in a few left the potential's cell as it was.", "In our tests the cohesive energies of 22 transition metals missed by 0.4 eV per atom on average, and a compound carries its elements' errors in proportion.", "The states at the Fermi level are averaged over about 0.1 eV.", "A label such as Mg1 counts that element's sites, in the structure's order.", "The formation energy is relative to hcp Mg, fcc Cu and diamond Ge.", "Our list of phases has no other structure of this formula, so none was compared."], "values": {"formation_energy_eV_per_atom": -0.153, "energy_above_hull_meV_per_atom": 72, "cohesive_energy_eV_per_atom": 3.17, "band_gap_eV": 0.0, "states_at_fermi_level_per_eV_per_atom": 0.24, "unenhanced_sommerfeld_coefficient_mJ_per_K2_per_mol_of_atoms": 0.57, "density_g_per_cm3": 4.87, "volume_Å3_per_atom": 17.55, "magnetic_order": "none", "dimensions_of_bonding": 3, "is_polar": false, "nearest_neighbours_Å": {"Cu–Ge": 2.39, "Mg–Ge": 2.8}, "neighbours": {"Mg1": "7 Ge at 2.82 to 3.12 Å, 4 Cu (2 at 2.89, 1 at 2.91 and 1 at 3.05 Å) and 4 Mg (1 at 3.36, 1 at 3.43 and 2 at 3.54 Å)", "Mg2": "6 Ge at 2.80 to 2.96 Å, 2 Cu at 3.03 Å and 6 Mg at 3.28 to 3.56 Å", "Cu": "4 Ge (2 at 2.39, 1 at 2.44 and 1 at 2.59 Å) and 6 Mg at 2.89 to 3.05 Å", "Ge1": "3 Cu (2 at 2.39 and 1 at 2.59 Å), 1 Ge at 2.48 Å and 6 Mg at 2.83 to 3.12 Å", "Ge2": "1 Cu at 2.44 Å, 1 Ge at 2.55 Å and 7 Mg at 2.80 to 2.96 Å"}, "shortest_distances_of_other_pairs_Å": {"Cu–Cu": 3.42}, "lowest_mixture_of_other_formulas": [{"formula": "Mg2Ge", "space_group": "Fm-3m", "share_of_atoms": 0.4, "formation_energy_eV_per_atom": -0.351, "structure_is_from": "the Materials Project"}, {"formula": "Mg2Cu3Ge", "space_group": "P6_3/mmc", "share_of_atoms": 0.4, "formation_energy_eV_per_atom": -0.211, "structure_is_from": "the Materials Project"}, {"formula": "Ge", "share_of_atoms": 0.2}], "energy_above_that_mixture_meV_per_atom": 72}, "structure": {"cell": {"a": 9.857, "b": 4.116, "c": 9.769, "beta": 117.69}, "sites": [["Mg", "4i", 0.0066, 0, 0.3276], ["Mg", "4i", 0.1867, 0, 0.1076], ["Cu", "4i", 0.278, 0, 0.651], ["Ge", "4i", 0.3582, 0, 0.4335], ["Ge", "4i", 0.4747, 0, 0.1167]], "relaxed_in": "r²SCAN", "before_relaxation": {"source": "a calculated one from the Alexandria database", "space_group": "P-1", "cell": {"a": 4.146, "b": 5.314, "c": 9.113, "alpha": 88.13, "beta": 77.36, "gamma": 67.78}, "sites": [["Mg", "2i", 0.0733, 0.2388, 0.1114], ["Mg", "2i", 0.3217, 0.1797, 0.6753], ["Cu", "2i", 0.3812, 0.4005, 0.3391], ["Ge", "2i", 0.0828, 0.7721, 0.5606], ["Ge", "2i", 0.3564, 0.6725, 0.115]]}}, "notes_on_the_results": {"notes": ["The crystal's relaxation began in space group P-1 with 10 atoms in the primitive cell, and ended within 0.03 Å of the higher symmetry of space group C2/m.", "No moments survive from a start with parallel spins."]}, "run_times": {"relaxation_and_ground_state": ["The learned potential PET-MAD, first guess at the structure, which DFT may not use (10 atoms): 9 s on 4 vCPUs (Intel Xeon).", "r²SCAN single point (10 atoms, 60 k-points, spin-polarised): 19 s on 4 vCPUs (AMD EPYC).", "r²SCAN single point, 2 runs (10 atoms, 216 k-points, light settings): 8 s and 10 s (spin-polarised) on 16 vCPUs (AMD EPYC).", "r²SCAN relaxation, 2 runs (10 atoms): 26 s (224 k-points, 10 steps) and 27 s (540 k-points, 5 steps) on 16 vCPUs (AMD EPYC).", "r²SCAN single point with band energies (10 atoms, 256 k-points, bands at 706 k-points): 19 s on 16 vCPUs (AMD EPYC).", "Together these used 26 vCPU-minutes."]}}